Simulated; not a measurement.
{"material": "amorphous SiO₂/largely crystalline HfO₂ with an oxide layer of 75% Po and 25% Ra", "family": "dipole layers between amorphous silica and largely crystalline hafnia", "design": {"dopant": "Ra", "codopant": "Po", "share": 75}, "added_cations_1e14_per_cm2": {"Po": 5.44, "Ra": 1.81}, "method": "Learned potentials made this structure. NEP89 quenched the two films, and PET-MAD relaxed them, and then, with every mass set to 25 u, melted the middle of the stack at 5000 K, held it at 3200 K for 4.5 ps, cooled it to 1400 K in 9 ps and then to 100 K, and relaxed it. r²SCAN at 500 eV (PAW, Γ point, dipole correction) then relaxed it for up to 12 steps, towards 0.12 eV/Å. Atoms tagged 0 stayed where the potentials put them, and those tagged 2 moved as one body. The undoped stacks' and crystalline oxides' values were calculated beforehand in the DFT code, with the same PAW files. A threshold shift is the vacuum step of a blank, which is the same stack with a layer of HfO₂, less this stack's.", "check_against_measurements": "This method missed its check: for six elements, differences between mean shifts were 0.32 V off, where 0.25 was allowed and predicting no change gives 0.44. That supports a large change's direction, and not its size. The other quantities are unchecked. No measured shift was compared for Po. No measured shift was compared for Ra.", "limits": "There is no silicon channel, gate metal or fixed charge, and the layer was put at the interface by hand. The potentials have no explicit long-range electrostatics. PET-MAD's energies favour large dipoles more than r²SCAN's do, so it probably exaggerates differences between layers. The slab's free faces can set its gap. The melt's height is fixed by an assumed volume for each oxide, which the added thickness mostly repeats.", "note": "This is one small glass. Its step scatters from glass to glass by 0.6 to 1.2 V, depending on the layer, so only the mean of many is a prediction. A state's shares are as the DFT code divides it among the atoms, and another division would give other shares.", "zero_of_the_shifts": "The blank only adds HfO₂ to HfO₂, which should shift nothing, yet its vacuum step lies 0.26 ± 0.05 V from that of the stack with no layer, for an unknown cause. So the zero of these shifts is unsure by about that much, and those from the blank were mostly more negative than the measured ones.", "threshold_shift_of_all_cells_V": {"mean": -1.266, "standard_error": 0.074, "cells": 126, "mean_from_the_stack_with_no_layer": -0.997}, "r2SCAN": {"vacuum_step_hafnia_less_silica_eV": -0.1, "slab_gap_eV": 3.312, "highest_filled_state_shares": {"O": 0.93, "Si": 0.0, "Hf": 0.04, "Po": 0.03, "Ra": 0.0}, "lowest_empty_state_shares": {"O": 0.49, "Si": 0.03, "Hf": 0.0, "Po": 0.46, "Ra": 0.01}, "threshold_shift_V": -1.493, "largest_force_left_eV_per_angstrom": 0.385, "dopants": {"Po": {"effective_coordination_number": 3.45, "oxygen_bond_angstrom": 2.04, "share_of_its_oxygens_on_Si": 0.3, "share_of_its_oxygens_on_Hf": 0.45}, "Ra": {"effective_coordination_number": 7.06, "oxygen_bond_angstrom": 2.839, "share_of_its_oxygens_on_Si": 0.21, "share_of_its_oxygens_on_Hf": 0.5}}, "Si_O_Si_bridges": 45, "oxygens_on_one_Si": 6, "O_O_bonds": 0}, "structure_from_the_learned_potentials": {"cell_angstrom": [10.5, 10.5, 30.0], "elements": "O O O Si O O Si O O Si Si Si O O Si Si O Si O Si O Si Si Si O O Si O Si O O O Si Si O O Si O O Si O O Si O O O O O O O O O O Si O Si Si O O Si O O O O O O O O Si O O O O O O O Hf Hf Hf Hf Hf Hf O Hf O Hf O O O O Hf O Hf O O O Hf O O Hf O O O O O O Hf Hf O O O O Hf Hf O O O O O O O O O O Hf O O O O O Hf Hf Hf Hf O Hf O Hf O O O O O Hf Po O Ra O O Po O O Po O O Po O Ra Po O O O O O O Po", "tags": "1001000010000011101111011111001000101000010000101111001100011000011101012112222121111112122211222211221111112121212121112122212122112222121212211111111111111111111111", "positions_angstrom": [[4.266, 3.556, 14.231], [1.394, 6.51, 7.601], [8.62, 4.161, 5.344], [0.672, 6.358, 11.14], [8.257, 10.079, 8.883], [5.277, 7.773, 5.815], [3.845, 8.242, 6.383], [9.301, 0.424, 6.782], [4.644, 8.322, 10.323], [4.896, 7.31, 9.094], [1.675, 0.043, 8.969], [8.517, 4.153, 8.472], [9.757, 8.275, 7.515], [2.667, 0.768, 7.932], [8.179, 10.087, 10.518], [7.087, 2.442, 11.329], [0.33, 9.484, 14.896], [6.628, 7.547, 6.669], [4.563, 5.934, 9.926], [3.526, 1.067, 10.96], [3.85, 2.172, 9.87], [5.419, 9.237, 11.367], [4.367, 3.67, 6.386], [4.446, 9.211, 14.25], [9.351, 9.23, 11.275], [4.047, 4.081, 11.634], [8.682, 5.085, 11.296], [0.243, 7.395, 12.342], [2.022, 5.938, 6.218], [6.277, 7.185, 8.236], [2.848, 9.481, 13.957], [3.202, 4.806, 6.252], [3.911, 0.792, 6.922], [8.727, 9.536, 7.433], [6.936, 9.165, 10.924], [3.847, 7.892, 7.987], [9.171, 7.941, 12.352], [3.892, 2.138, 5.964], [4.679, 3.568, 7.976], [0.535, 7.675, 8.321], [0.061, 2.708, 6.512], [6.438, 2.631, 9.836], [7.195, 4.681, 6.014], [7.486, 8.92, 6.601], [1.434, 8.998, 8.565], [0.747, 5.16, 5.502], [4.753, 1.57, 18.84], [3.81, 9.864, 6.141], [0.154, 7.045, 9.762], [8.0, 1.077, 11.194], [5.885, 2.365, 12.427], [3.284, 1.754, 12.426], [7.202, 4.192, 7.552], [10.064, 4.243, 6.163], [5.273, 8.867, 12.909], [3.785, 5.638, 11.346], [5.148, 2.332, 8.904], [7.341, 6.294, 5.953], [0.371, 0.977, 8.768], [4.397, 2.968, 12.748], [2.223, 0.192, 10.513], [2.702, 7.331, 5.629], [9.688, 4.899, 7.614], [8.979, 2.593, 8.588], [5.714, 4.137, 5.536], [4.205, 6.362, 12.753], [2.228, 6.012, 11.103], [8.234, 5.049, 9.752], [9.943, 1.676, 7.636], [7.982, 3.715, 11.855], [5.21, 1.019, 7.917], [8.79, 8.429, 16.653], [10.014, 0.799, 24.656], [6.582, 3.601, 17.673], [1.487, 4.273, 18.998], [1.264, 3.192, 22.64], [3.017, 4.609, 23.122], [1.264, 1.946, 24.228], [8.27, 7.191, 24.231], [10.218, 5.409, 18.984], [6.516, 4.61, 23.121], [8.267, 3.142, 20.499], [3.197, 0.291, 17.114], [8.287, 8.283, 20.571], [4.534, 4.269, 18.977], [3.014, 0.329, 19.313], [8.264, 4.858, 19.294], [8.276, 8.44, 22.649], [10.028, 6.17, 17.087], [1.266, 5.72, 22.841], [10.017, 9.855, 23.134], [1.268, 8.441, 22.648], [1.259, 2.89, 20.532], [6.702, 7.088, 20.21], [10.02, 8.487, 24.611], [3.016, 8.489, 24.604], [8.265, 1.944, 24.226], [3.014, 3.242, 24.597], [4.602, 6.774, 18.895], [6.308, 5.417, 18.875], [10.015, 3.24, 24.602], [4.765, 0.471, 22.838], [10.095, 9.579, 20.978], [9.982, 1.824, 20.687], [6.505, 9.543, 21.031], [8.609, 8.454, 13.745], [4.841, 8.142, 20.475], [3.046, 5.619, 19.526], [4.767, 5.724, 22.833], [3.019, 4.31, 21.07], [6.513, 3.24, 24.592], [6.522, 1.816, 20.74], [3.014, 9.857, 23.131], [6.541, 0.341, 19.342], [3.02, 6.046, 24.65], [9.902, 3.53, 17.797], [8.268, 0.467, 22.842], [10.13, 4.327, 20.93], [1.322, 1.541, 18.928], [8.232, 1.732, 18.923], [3.015, 0.801, 24.653], [1.467, 6.784, 18.913], [1.263, 0.469, 22.843], [4.763, 3.197, 22.638], [6.515, 9.858, 23.13], [6.407, 4.338, 20.912], [6.517, 6.047, 24.649], [4.858, 0.208, 11.104], [8.271, 3.192, 22.64], [8.268, 5.72, 22.838], [10.031, 0.4, 19.192], [4.79, 2.943, 20.509], [4.764, 1.947, 24.222], [4.768, 7.193, 24.228], [10.016, 6.045, 24.654], [10.017, 4.607, 23.126], [3.037, 7.083, 20.912], [1.267, 7.192, 24.233], [4.785, 9.582, 19.12], [6.518, 8.489, 24.602], [2.949, 9.58, 20.966], [4.766, 8.446, 22.646], [6.513, 0.8, 24.651], [1.254, 8.198, 20.501], [8.437, 6.38, 15.842], [10.308, 4.991, 11.389], [1.654, 3.104, 16.455], [1.279, 9.519, 18.961], [9.873, 7.085, 20.233], [4.888, 1.284, 16.557], [9.89, 0.467, 17.093], [8.429, 4.311, 15.475], [4.639, 5.764, 14.716], [3.059, 1.796, 20.75], [2.952, 5.584, 15.701], [8.246, 2.8, 16.895], [5.112, 0.034, 14.879], [1.957, 8.142, 16.643], [1.183, 0.031, 13.337], [8.303, 6.564, 11.914], [1.004, 1.658, 14.364], [6.558, 0.38, 17.201], [6.904, 6.312, 17.146], [8.27, 9.672, 19.142], [4.444, 7.9, 15.203], [8.894, 10.014, 15.537]]}, "structure_after_r2SCAN": {"cell_angstrom": [10.5, 10.5, 30.0], "elements": "O O O Si O O Si O O Si Si Si O O Si Si O Si O Si O Si Si Si O O Si O Si O O O Si Si O O Si O O Si O O Si O O O O O O O O O O Si O Si Si O O Si O O O O O O O O Si O O O O O O O Hf Hf Hf Hf Hf Hf O Hf O Hf O O O O Hf O Hf O O O Hf O O Hf O O O O O O Hf Hf O O O O Hf Hf O O O O O O O O O O Hf O O O O O Hf Hf Hf Hf O Hf O Hf O O O O O Hf Po O Ra O O Po O O Po O O Po O Ra Po O O O O O O Po", "tags": "1001000010000011101111011111001000101000010000101111001100011000011101012112222121111112122211222211221111112121212121112122212122112222121212211111111111111111111111", "positions_angstrom": [[4.362, 3.54, 14.25], [1.394, 6.51, 7.601], [8.62, 4.161, 5.344], [0.683, 6.324, 11.132], [8.257, 10.079, 8.883], [5.277, 7.773, 5.815], [3.845, 8.242, 6.383], [9.301, 0.424, 6.782], [4.609, 8.358, 10.274], [4.896, 7.31, 9.094], [1.675, 0.043, 8.969], [8.517, 4.153, 8.472], [9.757, 8.275, 7.515], [2.667, 0.768, 7.932], [8.174, 10.026, 10.522], [7.112, 2.391, 11.306], [0.271, 9.403, 14.548], [6.628, 7.547, 6.669], [4.575, 5.945, 9.934], [3.56, 1.101, 10.925], [3.832, 2.227, 9.847], [5.391, 9.268, 11.312], [4.367, 3.67, 6.386], [4.5, 9.298, 14.271], [9.341, 9.167, 11.275], [4.11, 4.08, 11.65], [8.711, 5.029, 11.275], [0.228, 7.326, 12.347], [2.022, 5.938, 6.218], [6.277, 7.185, 8.236], [2.918, 9.734, 14.148], [3.202, 4.806, 6.252], [3.911, 0.792, 6.922], [8.727, 9.536, 7.433], [6.918, 9.113, 10.915], [3.847, 7.892, 7.987], [9.149, 7.878, 12.364], [3.892, 2.138, 5.964], [4.679, 3.568, 7.976], [0.535, 7.675, 8.321], [0.061, 2.708, 6.512], [6.449, 2.609, 9.82], [7.195, 4.681, 6.014], [7.486, 8.92, 6.601], [1.434, 8.998, 8.565], [0.747, 5.16, 5.502], [5.182, 1.384, 18.718], [3.81, 9.864, 6.141], [0.174, 7.036, 9.76], [7.998, 1.018, 11.18], [5.932, 2.338, 12.416], [3.355, 1.748, 12.406], [7.202, 4.192, 7.552], [10.064, 4.243, 6.163], [5.105, 8.921, 12.82], [3.803, 5.628, 11.356], [5.148, 2.332, 8.904], [7.341, 6.294, 5.953], [0.371, 0.977, 8.768], [4.462, 2.966, 12.77], [2.257, 0.21, 10.493], [2.702, 7.331, 5.629], [9.688, 4.899, 7.614], [8.979, 2.593, 8.588], [5.714, 4.137, 5.536], [4.22, 6.374, 12.742], [2.239, 5.976, 11.102], [8.223, 5.044, 9.743], [9.943, 1.676, 7.636], [8.042, 3.641, 11.805], [5.21, 1.019, 7.917], [9.18, 8.212, 16.518], [10.397, 0.561, 24.501], [6.957, 3.401, 17.513], [1.873, 4.07, 18.842], [1.648, 2.954, 22.485], [3.4, 4.372, 22.966], [1.648, 1.709, 24.072], [8.654, 6.954, 24.076], [10.595, 5.204, 18.838], [6.9, 4.373, 22.965], [8.643, 2.937, 20.349], [3.574, 0.287, 16.992], [8.665, 8.064, 20.424], [4.906, 4.068, 18.817], [3.384, 0.126, 19.153], [8.628, 4.668, 19.141], [8.659, 8.203, 22.493], [10.306, 5.995, 16.968], [1.65, 5.482, 22.685], [10.401, 9.618, 22.979], [1.651, 8.204, 22.492], [1.645, 2.691, 20.374], [7.082, 6.882, 20.054], [10.404, 8.25, 24.455], [3.399, 8.252, 24.449], [8.649, 1.707, 24.071], [3.398, 3.004, 24.441], [4.985, 6.576, 18.757], [6.67, 5.217, 18.729], [10.398, 3.003, 24.446], [5.149, 0.234, 22.682], [10.471, 9.366, 20.82], [10.35, 1.622, 20.547], [6.889, 9.323, 20.875], [8.491, 8.353, 13.717], [5.207, 7.944, 20.316], [3.415, 5.43, 19.364], [5.151, 5.486, 22.678], [3.402, 4.093, 20.902], [6.897, 3.003, 24.436], [6.912, 1.608, 20.616], [3.397, 9.62, 22.975], [6.934, 0.137, 19.223], [3.404, 5.809, 24.494], [10.271, 3.347, 17.672], [8.651, 0.23, 22.686], [10.51, 4.115, 20.761], [1.677, 1.343, 18.792], [8.605, 1.546, 18.77], [3.399, 0.564, 24.497], [1.823, 6.59, 18.768], [1.647, 0.232, 22.688], [5.147, 2.96, 22.482], [6.899, 9.621, 22.974], [6.776, 4.129, 20.744], [6.901, 5.81, 24.493], [4.914, 0.257, 10.961], [8.655, 2.954, 22.484], [8.652, 5.483, 22.682], [10.399, 0.206, 19.07], [5.167, 2.746, 20.369], [5.148, 1.71, 24.066], [5.152, 6.956, 24.072], [10.4, 5.808, 24.498], [10.401, 4.369, 22.97], [3.41, 6.864, 20.766], [1.651, 6.955, 24.077], [5.172, 9.404, 18.976], [6.902, 8.252, 24.446], [3.333, 9.351, 20.794], [5.15, 8.208, 22.49], [6.897, 0.563, 24.495], [1.63, 7.986, 20.346], [8.734, 6.19, 15.716], [10.336, 4.938, 11.328], [1.998, 2.854, 16.345], [1.648, 9.331, 18.819], [10.242, 6.875, 20.093], [5.293, 1.23, 16.527], [10.219, 0.249, 16.949], [8.766, 4.142, 15.328], [4.667, 5.849, 14.711], [3.443, 1.579, 20.581], [2.996, 5.593, 15.64], [8.639, 2.642, 16.759], [5.388, 0.022, 14.805], [1.826, 8.049, 16.451], [1.287, 0.078, 13.282], [8.318, 6.485, 11.898], [0.912, 1.669, 14.274], [6.931, 0.189, 17.06], [7.182, 6.147, 16.962], [8.649, 9.463, 18.991], [4.497, 7.931, 15.151], [8.98, 9.873, 15.554]]}, "run_times": ["melt and quench of 2 cells with the learned potential PET-MAD, 64 runs (166 atoms): 2,063 to 6,003 s each on 4 vCPUs (AMD EPYC, Intel Xeon).", "r²SCAN relaxation, 128 runs (166 atoms): 557 to 3,109 s each on 16 vCPUs (AMD EPYC, Intel Xeon).", "HSE06 single point, 4 runs (166 atoms): 847 to 1,569 s each on 16 vCPUs (AMD EPYC, Intel Xeon)."]}